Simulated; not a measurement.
{"formula": "Ca2SiO4", "space_group": "P2_1/c", "property": "point defect", "of": {"defect": "interstitial Si"}, "method": {"name": "r²SCAN supercell at one k-point, searched from several starting structures in PBEsol, corrected for its size, and set against HSE06's band edges", "program": "VASP 6.6.1, with our DFT code for the band edges and the permittivity, and pydefect 0.10.1 for the correction", "known_error": "This sort of defect wasn't checked systematically, but donors' levels deeper than 0.1 eV were 0.4 eV from measured ones on average, and anion vacancies' 0.6 eV; formation energies were 0.5 eV off for Schottky and Frenkel pairs, nearly all in halides, and a like calculation of neutral oxygen vacancies was 0.8 eV off."}, "notes": ["Charges from +4 to −4 were calculated, in a supercell of 112 atoms whose images lie 11.5 Å apart. There, at one mean-value k-point, away from Γ, VASP relaxed 30 defect structures with PBEsol, and then, with r²SCAN, the best at each charge that the defect held. A relaxation stops, often at its first step in the second functional, once it is predicted to gain under 4 meV more in the first or 8 meV in the second, and that gain is counted. One that runs out of steps may have up to 50 meV left. The size correction (after Kumagai and Oba) uses a static permittivity of 11.0 to 13.6 by axis.", "Each charge's spin was chosen in PBEsol, at a k-point that splits degenerate levels, so a higher one may be the true one. Only its likeliest places were calculated, so a lower one may have been missed. Only the nearest neighbours are listed, so longer bonds may be left out.", "The remaining notes are on the crystal's structure and ground state.", "A real form can lie above another if it is made at high pressure or temperature. DFT can also misrank two forms, as r²SCAN puts rutile above anatase, and hcp Co above bcc.", "The gap in r²SCAN is typically 20 to 30% too narrow, by our tests."], "caution": "Some of these results are doubtful; see the notes after them.", "values": {"stable_charges": null, "transition_levels": null, "formation_energy_with_fermi_level_at_valence_band_top_eV": null, "formation_energy_with_fermi_level_in_mid_gap_eV": null}, "structure": {"cell": {"a": 5.505, "b": 6.738, "c": 10.387, "beta": 117.03}, "sites": [["Ca", "4e", 0.017, 0.0023, 0.2985], ["Ca", "4e", 0.2952, 0.6562, 0.5688], ["Si", "4e", 0.3494, 0.2184, 0.5817], ["O", "4e", 0.1499, 0.1679, 0.1375], ["O", "4e", 0.2752, 0.1704, 0.9271], ["O", "4e", 0.2755, 0.5138, 0.0583], ["O", "4e", 0.3287, 0.7501, 0.3066]], "relaxed_in": "r²SCAN", "starting_structure": "a measured one from the Crystallography Open Database"}, "ground_state": {"method": "r²SCAN", "program": "our DFT code", "energy_above_hull_meV_per_atom": 14, "magnetic_order": "none"}, "notes_on_the_results": {"notes": ["The band edges are HSE06's, by our DFT code, 6.6 eV apart. Aligned by the mean electrostatic potential, HSE06's valence-band top lies 0.80 eV below r²SCAN's, and its conduction-band bottom 0.20 eV above r²SCAN's, whose gap is 5.64 eV with the supercell's settings. Unless it is said below, a deep level stays put while those edges move, so its depth changes by that edge's shift.", "The defect's levels aren't settled, since at a charge of +4 a run didn't finish or didn't settle.", "The study goes on without counting those runs of the defect, so none of the numbers below is settled. As the Fermi level rises through the gap, the defect's charge goes from +4 to +2, then 0, then −2. (+4/+2) lies 3.12 eV above the valence-band top and 3.52 eV below the conduction-band bottom. It takes more than one electron at once (negative U), and there the charge +3 lies 0.32 eV higher. (+2/0) lies 4.18 eV above the valence-band top and 2.47 eV below the conduction-band bottom. It takes more than one electron at once (negative U), and there the charge +1 lies 0.17 eV higher. (0/−2) lies 4.92 eV above the valence-band top and 1.73 eV below the conduction-band bottom. It takes more than one electron at once (negative U), and there the charge −1 lies 0.33 eV higher.", "At a charge of +2, it has 3 O at 1.65 to 1.74 Å, and one O atom has moved 1.5 Å off its site. At a charge of +4, it has 5 O at 1.67 to 1.82 Å, and 2 O atoms have moved 0.7 to 0.8 Å off their sites. At a charge of 0, it has 2 O at 1.64 to 1.77 Å, and one O atom has moved 1.1 Å off its site. At a charge of −2, it has 1 O at 1.72 Å, and one O atom has moved 2.1 Å off its site.", "Formation energy, not settled: 4.20 eV with the Fermi level in mid-gap (−8.68 eV at the valence-band top and 2.46 eV at the conduction-band bottom), under the conditions of growth that favour the defect most, with a chemical potential, counted from the element at 0 K, of 0.00 eV for Si, in equilibrium with elemental Si. Under the conditions that favour it least, it costs 8.12 eV more. Where the energy is below zero, the defect would form until it had moved the Fermi level.", "At a charge of +3 the defect can capture a hole from the valence-band top, which frees 3.44 eV. Its luminescence isn't settled, since its levels aren't, so these numbers are only for information. The atoms then move, by 4.6 amu^½ Å in mass-weighted distance, and give 2.18 eV to phonons, so the emission peaks at 1.26 eV. Of that relaxation, 0.39 eV is the correction for the cell's size, mostly for the ions' polarisation beyond it. The motion and its forces are only those within the cell. By the forces that set off that motion, the phonons' mean energy is 68 meV, and so the Huang–Rhys factor is 32. That makes the band 0.91 eV wide at half its height in the cold, and 0.98 eV at 300 K. The two states' parabolas cross 0.18 eV up, which is the classical barrier to capture without light. Any error in HSE06's gap passes into these energies. This capture is at the level (+4/+3), 3.44 eV above the valence-band top and 3.20 eV below the conduction-band bottom. That isn't among the levels above, since the state at a charge of +3 misses being stable by 0.32 eV where it comes nearest. In that state, with one unpaired electron and 62% of the atoms' spin on one Si and one Ca, it has 5 O at 1.72 to 1.95 Å, and one Ca atom has moved 0.9 Å away from it.", "At a charge of +4 and −4 at least one starting structure didn't settle, or rearranged the whole cell, and is left out.", "The remaining notes are on the crystal's structure and ground state.", "The crystal lies 14 meV per atom above another structure of this formula, a measured one (COD 9014595) in space group Pnma."]}, "run_times": {"this_property": ["Our DFT code, r²SCAN single point (28 atoms, 30 k-points): 12 s on 4 vCPUs (AMD EPYC).", "Our DFT code, HSE06 single point (28 atoms, 18 k-points): 55 s on 16 vCPUs (AMD EPYC).", "Our DFT code, r²SCAN single point with band energies (28 atoms, 72 k-points, bands at 4 k-points): 8 s on 16 vCPUs (AMD EPYC).", "Our DFT code, r²SCAN DFPT Γ-point phonons, permittivity and Born charges with their ground state (28 atoms, 30 k-points, further k-points of its own for the field's response): 61 s on 16 vCPUs (AMD EPYC).", "pydefect, finite-size charge corrections, 35 runs: 2 to 4 s each on 4 vCPUs (AMD EPYC), summing to 87 s.", "Its runs, timed or not, include those on the perfect crystal, and any on an element, but not those behind its hull of competing phases."]}}